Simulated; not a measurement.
{"material": "amorphous Ge₄₆As₁₁Se₃₁S₁₂", "nominal_atomic_percent": {"As": 11.0, "Ge": 46.0, "S": 12.0, "Se": 31.0}, "how_its_cells_were_made": "A learned potential (a NEP) cooled 6 melts of about 100 atoms (starting temperature 1200 K) at 0.7 K/ps, under 0.3 GPa, and another, PET-MAD, annealed them. VASP, in r²SCAN+rVV10 without spin, then relaxed each glass's atoms and volume at 0 K. The melts were cooled under a load, which was chosen to bring six trial glasses near their measured densities. So fast a quench leaves more disorder than a real glass has, and the composition may really crystallise or unmix.", "cells": 6, "density": {"method": "The volume that VASP's r²SCAN+rVV10 gave after the learned potential's quench.", "known_error": "It was about 4% under the measured density in 32 chalcogenide glasses and films.", "g_per_cm3": 4.53}, "thermal_conductivity": {"method": "Calculated by the harmonic theory of Allen and Feldman, in r²SCAN+rVV10 without spin, by our plane-wave PAW DFT code. That relaxed each cell's atoms again at its volume, to 0.003 eV/Å, and found its force constants by perturbation theory, at 300 eV and Γ. They were interpolated to 4×4×4 wavevectors, with the long-ranged forces of the Born charges. Those forces are left out in cells 1 and 5, where the filled and empty levels at that k-point, which may be a defect's, lie within 0.5 eV, and the levels there are smeared by 0.05 eV. A mode's diffusivity sums its couplings to the others by the heat flux, and we gave that sum's delta function a Gaussian's standard deviation of 0.45 to 0.5 meV, which is four spacings of the lower half of the modes. The modes have Bose–Einstein statistics, and the structure is frozen at every temperature. Anharmonicity, the long free paths of sound waves, any electrons' heat and a film's interfaces are left out.", "known_error": "It usually reads low, and it failed its check on changes. For about 35 chalcogenide glasses and films at room temperature, it gave a median of about 0.75 of the measured value, and 0.6 to 1.15 for eight in ten. Most bulk selenides read about 0.7, as did Ge₂Sb₂Te₅, the best-measured film, while one laboratory's films and two Te-rich glasses mostly read high. It followed the changes among bulk Ge–Ga–Se glasses, but among like tellurides it did worse than assuming none. Other temperatures are unchecked, and many such glasses soften or crystallise below 600 K.", "numerical_tests": "In tests on about ten chalcogenide cells, another k-point moved the value at 300 K by up to 4%, and the recommended 500 eV by about 1% at most. Leaving out the Born charges' forces lowered it by 2 to 6%. VASP's force constants, with our own sum, gave 7% more in one cell. Twice the atoms moved GeSe₂'s by −1 ± 3%.", "at_300_k_w_per_m_k": 0.208, "its_standard_error_over_the_cells": 0.006, "by_cell_at_300_k_w_per_m_k": {"1": 0.214, "2": 0.202, "3": 0.225, "4": 0.221, "5": 0.183, "6": 0.205}, "thermal_diffusivity_at_300_k_mm2_per_s": 0.137, "by_temperature_w_per_m_k": {"100 K": 0.181, "150 K": 0.197, "200 K": 0.203, "250 K": 0.206, "300 K": 0.208, "400 K": 0.21, "500 K": 0.211, "600 K": 0.212}}, "minimum_thermal_conductivity": {"method": "Cahill and Pohl's formula, for comparison, with the speeds of sound from Voigt's averages of VASP's r²SCAN+rVV10 elastic constants. For those a learned potential proposed how the ions follow a strain.", "known_error": "It reads high. For about 35 chalcogenides, the value at 300 K was a median 1.3 times the measured one, and 1.1 to 2.1 for eight in ten. Such cells' Young's moduli average about 14% under the measured ones, so the speeds are probably a little low.", "longitudinal_and_transverse_speeds_km_per_s": [3.06, 1.73], "at_300_k_w_per_m_k": 0.41, "at_high_temperature_w_per_m_k": 0.42}, "thermodynamics": {"method": "Our harmonic sums over the same r²SCAN+rVV10 modes of our DFT code, at constant volume.", "known_error": "They weren't checked against measurements. They leave out anharmonicity, expansion, the glass transition and the configurational entropy.", "heat_capacity_j_per_g_k": {"100 K": 0.232, "150 K": 0.285, "200 K": 0.312, "250 K": 0.326, "300 K": 0.335, "400 K": 0.344, "500 K": 0.348, "600 K": 0.351}, "vibrational_entropy_at_300_k_j_per_k_and_mole_of_atoms": 37.3, "zero_point_energy_mev_per_atom": 29.8}, "vibrations": {"method": "Our sums over the same harmonic r²SCAN+rVV10 modes and Allen–Feldman diffusivities of our DFT code, with the cells pooled. A participation ratio is 1 where all atoms share a mode's energy equally.", "known_error": "They weren't checked against measurements. In four cells of various glasses, VASP's wavenumbers agreed within about 5 cm⁻¹ (root mean square). So small a cell describes the lowest band poorly, and overstates a localised mode's participation ratio.", "columns": ["per cent of the modes", "their mean diffusivity in mm²/s", "per cent of the conductivity at 300 K", "their mean participation ratio at Γ", "per cent of the infrared intensity at Γ, by the Born charges of cells 2, 3, 4 and 6"], "by_wavenumber_per_cm": {"0 to 50": [9.6, 0.412, 30.5, 0.43, 1.9], "50 to 100": [24.9, 0.214, 40.9, 0.46, 8.0], "100 to 150": [17.1, 0.12, 15.5, 0.39, 11.2], "150 to 200": [12.3, 0.062, 5.6, 0.22, 17.3], "200 to 250": [15.6, 0.039, 4.3, 0.2, 21.3], "250 to 300": [13.9, 0.03, 2.8, 0.14, 19.1], "300 to 350": [3.7, 0.011, 0.3, 0.04, 11.8], "350 to 400": [2.7, 0.007, 0.1, 0.03, 8.8], "400 to 450": [0.2, 0.001, 0.0, 0.02, 0.5]}}, "dielectric_response": {"method": "Perturbation theory in r²SCAN+rVV10 by our DFT code, on one shifted k-point, with the ions' part from the harmonic modes at Γ. One soft mode can dominate that part in a cell, so these are medians over cells 2, 3, 4 and 6.", "known_error": "These weren't checked against measurements, and defect levels in a quenched cell's gap can inflate them. In 99 chalcogenide cells the electronic constant was a median 6% above that of a method in VASP, and the static one 9%. In cells 2, 3, 4 and 6, the program warned that the k-points may be too few for this response.", "electronic_dielectric_constant": 11.6, "static_dielectric_constant": 20.5, "mean_born_charges_e": {"As": -0.48, "Ge": 2.01, "S": -2.34, "Se": -1.94}}, "run_times": ["r²SCAN+rVV10 relaxation, perturbation theory and Allen–Feldman sums in our DFT code, 2 runs (97 atoms): 639 to 663 s each on 16 vCPUs (AMD EPYC).", "r²SCAN+rVV10 relaxation, perturbation theory with a field and Allen–Feldman sums in our DFT code, 4 runs (97 to 103 atoms): 702 to 969 s each on 16 vCPUs (AMD EPYC)."]}